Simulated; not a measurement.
{"formula": "ZrNi4Sb", "space_group": "F-43m", "property": "magnetic ground state among collinear orders", "method": {"name": "r²SCAN", "program": "dft", "known_error": "On metals of V to Ni other than oxides and halides in our tests, it told rightly whether a magnet has a net moment or is an antiferromagnet in 82 of 96, made strong magnets' net moments 14% too large on average, and gave moments to 13 of 22 that have no magnetic order. Its competing phases and elements may have used any of our builds. Put on one zero, their energies agreed within 0.13 meV per atom in nine of ten, but about one magnetic run in fifty ended in another state."}, "notes": ["The moments are spins alone, and a site's is that within a sphere whose radius is about 0.4 of its atom's shortest bond.", "The values with spin–orbit coupling rest on a further run, with no atom moved and the spins started along c. All the others leave it out.", "Moments that are too large can reverse the polarisation's sign, as they do in iron.", "In our tests r²SCAN made most magnetic metals' net moments too large, a few by over half. A weak moment can be several times too large, and even a large one may not be real."], "caution": "Some of these results are doubtful; see the notes after them.", "structure": {"cell": {"a": 6.883}, "sites": [["Zr", "4a", 0, 0, 0], ["Ni", "16e", 0.6256, 0.6256, 0.6256], ["Sb", "4c", 0.25, 0.25, 0.25]], "relaxed_in": "r²SCAN", "starting_structure": "a calculated one from the Alexandria database"}, "values": {"magnetic_order": "ferromagnetic", "kind_of_order_is_decided_in_this_method": true, "net_moment_μB_per_formula_unit": 1.1, "magnetisation_T": 0.16, "site_moments_μB": {"Zr": -0.09, "Ni": 0.35, "Sb": 0.04}, "spin_polarisation_at_fermi_level_percent": -56, "with_spin_orbit": {"sizes_of_spin_moments_μB": {"Ni": 0.35}, "net_spin_moment_μB_per_formula_unit": 1.06}, "without_it_on_the_same_k_points": {"sizes_of_spin_moments_μB": {"Ni": 0.35}, "net_spin_moment_μB_per_formula_unit": 1.06}, "list_of_orders": [{"order": "parallel spins", "energy_meV_per_magnetic_atom": 0}, {"order": "spins opposed in none of the Ni–Ni pairs at 2.42 Å and half at 4.22 Å (0.3 μB on only 3/4 of the Ni)", "energy_meV_per_magnetic_atom": 26}, {"order": "spins opposed in 2/3 of the Ni–Ni pairs at 2.42 Å and 2/3 at 4.22 Å (0.2 μB on Ni)", "energy_meV_per_magnetic_atom": 31}, {"order": "no moments", "energy_meV_per_magnetic_atom": 34}]}, "ground_state": {"method": "r²SCAN", "program": "dft", "energy_above_hull_meV_per_atom": 84}, "notes_on_the_results": {"notes": ["By their coarse meshes of k-points, the list's energies can be several meV off.", "The polarisation is averaged over about 0.1 eV, and is negative since it favours the minority spin.", "This is the lowest state found from eight collinear starts. The list's distances and energies, per Ni, are from rougher runs with fewer k-points, on the structure relaxed from parallel spins. With the full k-points, and relaxed only where that promised a gain, the best other state lies 26 meV per Ni higher."]}}